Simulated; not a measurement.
{"formula": "Cu13Ge3WS16", "space_group": "P-43n", "property": "Bader charges", "method": {"name": "r²SCAN, with Bader's analysis of the density", "program": "our DFT code", "known_error": "In our tests on over 100 crystals, our DFT code's and VASP's mean charges of an element differed by 0.01 e in the median, and by about 0.3 e at most, in perchlorates, where our DFT code's match a calculation with all the electrons."}, "notes": ["Sites are numbered by element in the order of the structure's list, and are given only where an element's atoms differ by 0.05 e or more.", "A Bader charge is not an oxidation state: in a salt it's usually smaller, and in an alloy it also counts how the atoms share the space.", "Our own script averages the atoms' charges, and gives any maximum of the density on a bond between two like atoms of a non-metal or metalloid to those atoms.", "Electrons between the atoms, as in an electride, count as an atom's unless the density has a maximum there.", "The values leave out spin–orbit coupling."], "values": {"mean_charges_e": {"Cu": 0.56, "Ge": 1.35, "W": 1.49, "S": -0.8}, "charges_of_unlike_sites_e": {"S1": -0.76, "S2": -0.81}, "mean_basin_volumes_Å3": {"Cu": 13.4, "Ge": 13.2, "W": 13.9, "S": 22.6}}, "structure": {"cell": {"a": 10.561}, "sites": [["Cu", "6c", 0.25, 0.5, 0], ["Cu", "8e", 0.2451, 0.2451, 0.2451], ["Cu", "12f", 0.2589, 0, 0], ["Ge", "6d", 0.25, 0, 0.5], ["W", "2a", 0, 0, 0], ["S", "8e", 0.3762, 0.3762, 0.3762], ["S", "24i", 0.1213, 0.3737, 0.6286]], "relaxed_in": "r²SCAN", "starting_structure": "a measured one from the Crystallography Open Database"}, "ground_state": {"method": "r²SCAN", "program": "our DFT code", "energy_above_hull_meV_per_atom": 3, "magnetic_order": "none"}, "notes_on_the_results": {"notes": ["The remaining notes are on the crystal's structure and ground state.", "The ground state's Fermi level lies less than 0.1 eV below a gap of about 1.0 eV, with 2 holes between them for every 66 atoms."]}, "run_times": {"this_property": ["Our DFT code, r²SCAN single point with Bader charges (66 atoms, 5×5×5 k-mesh): 2.5 min on 16 vCPUs (AMD EPYC)."]}}